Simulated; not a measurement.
{"formula": "NbIr6Zn5", "space_group": "Cmmm", "property": "orbital make-up of the electronic states", "method": {"name": "r²SCAN, with Löwdin's projections of the states", "program": "our DFT code", "known_error": "In our tests on 61 crystals, our DFT code and VASP agreed within 0.05 eV on a centre and 1 point on a share nine times in ten, but another choice of orbitals often changes a share by 10 to 60% of itself, and typically moves a centre by 0.1 eV, or by 0.3 for an early metal's d and 0.7 for a metal's p."}, "notes": ["Our DFT code projects the states on free atoms' orbitals, made orthogonal by Löwdin's method, and our own script averages over energy, so counts and shares are approximate.", "A shell's centre is the mean energy of the middle 80% of its filled states, over all its element's atoms, and its marks are the means around their 10% and 90% points. Its count includes its share of the bonds, so a formally empty shell has one too.", "In our tests against measurement (in arXiv:1505.05245 and arXiv:2007.11150), r²SCAN put the d states of Zn and Cd 1.6 to 3.2 eV too high.", "Energies are from the Fermi level, and states are counted down to −12 eV, or −17 for Nb 4d and Zn 3d. A shell may have gaps between its marks, so its centre is a mean and needn't be a level. Weight in a distant band can pull a mark far out, and the centre too.", "Densities of states are of both spins, and are converged to about 5%, except beside narrow peaks and in dips. Those at the Fermi level are averaged over about 0.1 eV, so beside a steep edge they take in its tail.", "The rest of the states lies in shells that aren't named, such as most elements' outer s, or in no orbital, as between the atoms. Most metals' empty p shells aren't projected on, so their neighbours' counts and shares take in part of that weight.", "These states are calculated without spin–orbit coupling, which would split Ir 5d."], "values": {"filled_shells": {"Nb 4d": {"electrons_per_atom": 4.1, "centre_eV": -3.82, "lower_mark_eV": -6.5, "upper_mark_eV": -1.4}, "Ir 5d": {"electrons_per_atom": 8.3, "centre_eV": -2.71, "lower_mark_eV": -5.7, "upper_mark_eV": -0.8}, "Zn 3d": {"electrons_per_atom": 10.0, "centre_eV": -6.99, "lower_mark_eV": -7.5, "upper_mark_eV": -5.7}}, "states_at_the_fermi_level_per_eV_per_atom": 0.32, "mean_states_per_eV_per_atom_in_ranges_from_the_fermi_level": {"−1.5 to 0 eV": 0.87, "−0.3 to 0 eV": 0.39, "0 to 0.3 eV": 0.29, "0 to 1.5 eV": 0.27}, "shares_at_the_fermi_level_percent": {"Ir 5d": 62, "Nb 4d": 9, "Zn 3d": 3, "the rest": 26}, "states_at_the_fermi_level_per_eV_per_atom_of_its_element": {"Nb 4d": 0.35, "Ir 5d": 0.4, "Zn 3d": 0.022}}, "structure": {"cell": {"a": 4.298, "b": 12.835, "c": 6.073}, "sites": [["Nb", "2a", 0, 0, 0], ["Ir", "4l", 0, 0.5, 0.2554], ["Ir", "8n", 0, 0.1684, 0.2531], ["Zn", "2d", 0, 0, 0.5], ["Zn", "4i", 0, 0.3333, 0], ["Zn", "4j", 0, 0.3347, 0.5]], "relaxed_in": "r²SCAN", "starting_structure": "a calculated one from the Alexandria database"}, "ground_state": {"method": "r²SCAN", "program": "our DFT code", "energy_above_hull_meV_per_atom": 63, "magnetic_order": "none"}, "notes_on_the_results": {"notes": ["Within 1.5 eV of the Fermi level the density of states, per eV and atom and averaged over about 0.1 eV, is highest (1.24) at −0.85 eV. Within 1.5 eV of the Fermi level it is lowest (0.15) at +0.85 eV."]}, "run_times": {"this_property": ["Our DFT code, r²SCAN single point with density of states (12 atoms, 486 k-points, 2,816-point k-mesh for the density of states): 72 s on 16 vCPUs (Intel Xeon)."]}}